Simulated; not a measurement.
{"formula": "C12H7FeNO3S3", "space_group": "P2_1", "property": "refractive index and optical absorption", "method": {"name": "r²SCAN+rVV10 by independent particles, moved to HSE06's gap, without excitons, local fields, phonons or spin–orbit coupling", "program": "dft", "known_error": "In our tests on three crystals of molecules or rare-gas atoms the refractive index was 6 to 9% too high, partly because their relaxed cells are denser than the measured ones."}, "notes": ["The onsets rest on HSE06's gap, which is too narrow in such crystals, and leave out excitons, which lower a real edge and so take back much of that error, or reverse it. In our two tests, that gap lay 0.3 and 0.4 eV above the measured edge of absorption.", "Coordinates of k are in the reciprocal axes of the conventional cell."], "caution": "Some of these results are doubtful; see the notes after them.", "values": {"refractive_index_at_long_wavelengths": 2.13, "electronic_permittivity": 4.65, "refractive_index_at_589_nm": 1.43, "refractive_index_at_589_nm_by_polarisation": {"at 12° from a": 0.2, "along b": 1.74, "at 18° from c": 2.34}, "birefringence_at_long_wavelengths": 0.733, "birefringence_at_589_nm": 2.14, "abbe_number": null, "onset_of_direct_absorption_at_1_per_μm_eV": 1.59, "onset_above_band_gap_eV": 0.1, "onset_of_direct_absorption_at_10_per_μm_eV": 1.78, "direct_absorption_at_589_nm_per_μm": 17, "efficiency_of_an_ideal_solar_cell_0.5_μm_thick_by_direct_absorption_percent": 21.5}, "structure": {"cell": {"a": 9.055, "b": 7.079, "c": 10.637, "beta": 96.07}, "sites": [["N", "2a", 0.0863, -0.0055, 0.37], ["H", "2a", 0.1121, 0.004, 0.8644], ["H", "2a", 0.1293, 0.5037, 0.2676], ["H", "2a", 0.2212, 0.3612, 0.053], ["H", "2a", 0.2155, 0.6132, 0.0565], ["H", "2a", 0.3476, 1.0038, 0.7656], ["H", "2a", 0.3464, 0.0021, 0.5347], ["H", "2a", 0.3901, 0.4935, 0.0725], ["Fe", "2a", 0.2335, 0.9917, 0.2484], ["C", "2a", 0.0266, 0.4992, 0.4416], ["C", "2a", 0.0263, 0.5014, 0.3107], ["C", "2a", 0.0595, 0.4955, 0.6722], ["C", "2a", 0.1036, 0.4937, 0.8024], ["C", "2a", 0.1097, 0.0023, 0.7625], ["C", "2a", 0.1069, 0.9978, 0.5009], ["C", "2a", 0.2427, 1.0021, 0.7064], ["C", "2a", 0.2427, 0.0004, 0.5765], ["C", "2a", 0.2765, 0.4905, 0.0276], ["C", "2a", 0.3299, 0.1951, 0.3054], ["C", "2a", 0.3472, 0.8174, 0.3281], ["C", "2a", 0.3286, -0.023, 0.1145], ["O", "2a", 0.4029, 0.3217, 0.3401], ["O", "2a", 0.3818, -0.0323, 0.0209], ["O", "2a", 0.4316, 0.714, 0.3785], ["S", "2a", 0.0382, 0.9884, 0.1073], ["S", "2a", 0.179, 0.4986, 0.5549], ["S", "2a", 0.2896, 0.4971, 0.8601]], "relaxed_in": "r²SCAN+rVV10", "starting_structure": "a measured one from the Crystallography Open Database"}, "ground_state": {"method": "r²SCAN+rVV10", "program": "dft", "energy_above_hull_meV_per_atom": 288, "magnetic_order": "none"}, "notes_on_the_results": {"notes": ["Every transition is moved up by 0.47 eV, which makes the least direct gap 1.55 eV, as in HSE06. The band gap in HSE06 is 1.49 eV, and without phonons nothing is absorbed between the two.", "The transition across r²SCAN+rVV10's least direct gap, at the zone-boundary point k = (0.5, 0, −0.5), is forbidden or nearly so: its Kane energy 2|p|²/m is under 0.01 eV. The first transition at that point whose mean Kane energy is 1 eV or more lies 2.15 eV higher.", "Some polarisation reaches 1 per μm at 1.56 eV, and at 1.78 eV all of them do, a spread of 0.22 eV. The first polarisation lies at 19° from a and the last at 23° from c, 88° apart.", "Up to 9 eV, the mean ε₂, smoothed by 0.1 eV, has 6 peaks, of which the lowest in energy and the most prominent are 6.7 at 1.9 eV, 2.8 at 3.4 eV, 4.8 at 6.0 eV and 3.3 at 7.4 eV.", "Light of 589 nm lies above the direct gap, so the index there is the real part of a complex one, which we haven't tested and which can change fast with the wavelength. The mean index doesn't rise from 656 nm to 486, where it is 2.66 and 1.91, so it has no Abbe number.", "The mean indices, the absorption, its onsets and the efficiency are from n and k averaged over the three principal polarisations, whose permittivities are the eigenvalues of the complex tensor. The electronic permittivity is the mean of those eigenvalues in the static limit, and so needn't be the mean index squared. At 589 nm the three polarisations have indices of 0.20, 1.74 and 2.33, and coefficients 4πk/λ of 50, 0.21 and 0.39 per μm. The onsets that are given for single polarisations are for linear ones, which needn't be these. Where the polarisations differ much, a real film or powder can be far from their mean, depending on its grains' size and orientation. For the first polarisation, ε₁ is negative, and a flat face would reflect 89% of the light, so the coefficient says how fast light dies away inside the crystal, and not how much of a beam is absorbed. Strong transitions at lower photon energies push at least one polarisation's ε₁ near or below zero there. Local fields and those transitions' lifetimes would move and weaken that resonance, so the values at this wavelength are only rough.", "Sunlight (AM1.5G) offers 29.3 mA/cm² above the band gap of 1.49 eV, of which a film 500 nm thick on a mirror, with no reflection at its front, absorbs 19.7 by direct transitions. With only the radiative loss of a perfect absorber with that gap, a film's efficiency would be 21.5%.", "At photon energies where a polarisation has a negative ε₁ and an ε₂ under 0.05, it reflects light and hardly absorbs it, so its k counts as zero in the absorption, the onsets and the efficiency. That holds for a uniform film, and for these smeared lines, which have no far tails. Lines with tails could absorb much of that light, and so could a film of very fine grains, unless all three ε₁ are negative. Counting that k would raise the efficiency from 21.5 to 23.5%.", "If this gap lies between the filled and the empty d levels of Fe, HSE06 may overstate it, since in pyrite it sets such levels over 1 eV farther apart than GW does (Zhang and Jiang, 2021, Front. Chem. 9, 747972). The onsets would then be too high, and the index too low.", "The remaining notes are on the crystal's structure and ground state.", "The crystal's relaxation moved far from the starting structure.", "Its volume ends 7% smaller than in the measured structure from which it began. The calculation leaves out thermal and zero-point expansion.", "In our tests on crystals of molecules, so narrow a gap in r²SCAN+rVV10 was typically 40 to 50% narrower than HSE06's."]}, "run_times": {"this_property": ["HSE06 single point with band energies (54 atoms, 18 k-points, bands at 6 k-points): 37 s on 32 vCPUs (AMD EPYC).", "r²SCAN+rVV10 single point with independent-particle optics (54 atoms, 24 k-points, 272 bands, k·p interpolation between the k-points): 69 s on 16 vCPUs (Intel Xeon).", "r²SCAN+rVV10 single point with independent-particle optics (54 atoms, 24 k-points, 1 k-point for the optics, 77 empty bands): 69 s on 16 vCPUs (Intel Xeon).", "Together these used 57 vCPU-minutes."]}}